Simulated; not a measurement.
{"formula": "Sr2MgPt3Zn4", "space_group": "P-4m2", "property": "orbital make-up of the electronic states", "method": {"name": "r²SCAN, with Löwdin's projections of the states", "program": "our DFT code", "known_error": "In our tests on 61 crystals, our DFT code and VASP agreed within 0.05 eV on a centre and 1 point on a share nine times in ten, but another choice of orbitals often changes a share by 10 to 60% of itself, and typically moves a centre by 0.1 eV, or by 0.3 for an early metal's d and 0.7 for a metal's p."}, "notes": ["Our DFT code projects the states on free atoms' orbitals, made orthogonal by Löwdin's method, and our own script averages over energy, so counts and shares are approximate.", "A shell's centre is the mean energy of the middle 80% of its filled states, over all its element's atoms, and its marks are the means around their 10% and 90% points. Its count includes its share of the bonds, so a formally empty shell has one too.", "In our tests against measurement (in arXiv:1505.05245 and arXiv:2007.11150), r²SCAN put the d states of Zn and Cd 1.6 to 3.2 eV too high.", "Energies are from the Fermi level, and states are counted down to −12 eV, or −17 for Zn 3d. A shell may have gaps between its marks, so its centre is a mean and needn't be a level. Weight in a distant band can pull a mark far out, and the centre too.", "Densities of states are of both spins, and are converged to about 5%, except beside narrow peaks and in dips. Those at the Fermi level are averaged over about 0.1 eV, so beside a steep edge they take in its tail.", "The empty d shell of Sr is projected on for the shares, and not for the counts.", "The d shell of Sr is wide enough to take in part of the neighbours' states, so its weight at the Fermi level can be too high.", "These states are calculated without spin–orbit coupling, which would split Pt 5d."], "caution": "Some of these results are doubtful; see the notes after them.", "structure": {"cell": {"a": 4.208, "c": 11.319}, "sites": [["Sr", "2g", 0, 0.5, 0.2636], ["Mg", "1a", 0, 0, 0], ["Pt", "1b", 0.5, 0.5, 0], ["Pt", "2g", 0, 0.5, 0.6318], ["Zn", "1c", 0.5, 0.5, 0.5], ["Zn", "1d", 0, 0, 0.5], ["Zn", "2g", 0, 0.5, 0.8569]], "relaxed_in": "r²SCAN", "starting_structure": "a calculated one from the Alexandria database"}, "values": {"filled_shells": {"Pt 5d": {"electrons_per_atom": 9.5, "centre_eV": -3.09, "lower_mark_eV": -4.6, "upper_mark_eV": -2.1}, "Zn 3d": {"electrons_per_atom": 10.0, "centre_eV": -7.38, "lower_mark_eV": -7.6, "upper_mark_eV": -7.0}}, "states_at_the_fermi_level_per_eV_per_atom": 0.42, "mean_states_per_eV_per_atom_in_ranges_from_the_fermi_level": {"−1.5 to 0 eV": 0.32, "−0.3 to 0 eV": 0.39, "0 to 0.3 eV": 0.4, "0 to 1.5 eV": 0.46}, "shares_at_the_fermi_level_percent": {"Sr 4d": 23, "Pt 5d": 16, "Zn 3d": 1, "the rest": 60}, "states_at_the_fermi_level_per_eV_per_atom_of_its_element": {"Sr 4d": 0.49, "Pt 5d": 0.22, "Zn 3d": 0.009}}, "ground_state": {"method": "r²SCAN", "program": "our DFT code", "energy_above_hull_meV_per_atom": 49, "magnetic_order": "none"}, "notes_on_the_results": {"notes": ["Within 1.5 eV of the Fermi level the density of states, per eV and atom and averaged over about 0.1 eV, is highest (0.49) at +1.35 eV. Within 1.5 eV of the Fermi level it is lowest (0.22) at −0.90 eV.", "The rest of the states lies in shells that aren't named, such as most elements' outer s, or in no orbital, as between the atoms. At the Fermi level it is so large that the named shells are a poor description. Most metals' empty p shells aren't projected on, so their neighbours' counts and shares take in part of that weight."]}, "run_times": {"this_property": ["Our DFT code, r²SCAN single point with density of states, 2 runs (10 atoms, 324 k-points, 1,536-point k-mesh for the density of states): 33 to 38 s each on 16 vCPUs (AMD EPYC).", "Of these, the runs added for the analysis of the shells (methods run: r²SCAN) used 8.8 vCPU-minutes.", "Of these, the runs added for the analysis of the Fermi level (methods run: r²SCAN) used 10 vCPU-minutes.", "A calculation may also rest on runs that weren't added for it."]}}